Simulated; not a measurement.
{"formula": "C8H7CoN3OS2", "space_group": "P-1", "property": "electric field gradients and quadrupole couplings", "method": {"name": "r²SCAN+rVV10", "program": "dft", "known_error": "In our tests on 74 crystals, none a known magnet or with a U, 83 quadrupole couplings lay typically 10% from the measured ones, but small ones can be far off, and in four salts with nearly degenerate d orbitals Fe's Mössbauer splittings were mostly 1.6 to 3 times too large."}, "notes": ["The gradients are for atoms at rest. Vzz is the tensor's principal value of largest size. A coupling is the size of eQVzz/h, for the isotope's tabulated quadrupole moment Q (Stone, IAEA, INDC(NDS)-0833, 2021). A site's number counts its element's sites in the structure's order.", "The gradients are those of the magnetic state, whose order, uneven filling of the orbitals or slight distortion can give a site a gradient or an asymmetry that the structure's symmetry forbids. Where it makes a site's atoms differ, the largest is given. An NQR line leaves out the hyperfine field of that order, which would split it.", "Our tests had no ²H, and no ¹⁴N in a molecule. Where water or a CH₃, NH₃ or NH₄ group turns, a measured coupling is an average, and can be far smaller.", "The remaining notes are on the crystal's structure and ground state.", "Without a U, the gap in r²SCAN+rVV10 of a compound with moments on an open d shell can be several times too narrow.", "r²SCAN+rVV10 can choose the wrong magnetic order, or give one to a crystal that really has none."], "caution": "The crystal's structure or ground state is in some doubt; see the notes after the results.", "structure": {"cell": {"a": 7.673, "b": 8.238, "c": 10.302, "alpha": 61.61, "beta": 64.96, "gamma": 75.07}, "sites": [["Co", "2i", 0.1196, 0.1543, -0.0094], ["C", "2i", 0.0838, 0.7541, 0.3604], ["C", "2i", 0.1672, 0.5761, 0.8356], ["C", "2i", 0.1754, 0.6203, 0.4597], ["C", "2i", 0.2369, 0.6233, 0.1765], ["C", "2i", 0.2997, 0.4812, 0.4194], ["C", "2i", 0.3305, 0.4881, 0.2734], ["C", "2i", 0.3907, 0.3275, 0.5292], ["C", "2i", 0.4783, 0.0424, 0.1359], ["O", "2i", 0.0189, 0.8825, 0.1305], ["N", "2i", 0.1136, 0.7515, 0.2225], ["N", "2i", 0.1514, 0.4245, 0.8619], ["N", "2i", 0.3707, 0.0389, 0.8914], ["H", "2i", 0.0153, 0.1355, 0.6155], ["H", "2i", 0.1451, 0.6232, 0.5712], ["H", "2i", 0.253, 0.6361, 0.0626], ["H", "2i", 0.3826, 0.3581, 0.6235], ["H", "2i", 0.3171, 0.2007, 0.5855], ["H", "2i", 0.4264, 0.3852, 0.2346], ["H", "2i", 0.4595, 0.7051, 0.5338], ["S", "2i", 0.1914, 0.7855, 0.8008], ["S", "2i", 0.2683, 0.1562, 0.1726]], "relaxed_in": "r²SCAN+rVV10", "starting_structure": "a measured one from the Crystallography Open Database"}, "values": {"sites": {"Co": {"Vzz_1e21_V_per_m2": 10.5, "asymmetry": 0.65, "Vzz_axis": "at 65° to its shortest bond (to N)", "isotope": "59Co", "quadrupole_coupling_size_MHz": 106, "highest_NQR_line_MHz": 21.8}, "C1": {"Vzz_1e21_V_per_m2": -3.16, "asymmetry": 0.3}, "C2": {"Vzz_1e21_V_per_m2": -3.19, "asymmetry": 0.14}, "C3": {"Vzz_1e21_V_per_m2": 2.67, "asymmetry": 0.15}, "C4": {"Vzz_1e21_V_per_m2": -3.36, "asymmetry": 0.34}, "C5": {"Vzz_1e21_V_per_m2": 3.85, "asymmetry": 0.08}, "C6": {"Vzz_1e21_V_per_m2": 2.94, "asymmetry": 0.21}, "C7": {"Vzz_1e21_V_per_m2": 1.0, "asymmetry": 0.59}, "C8": {"Vzz_1e21_V_per_m2": -3.14, "asymmetry": 0.11}, "O": {"Vzz_1e21_V_per_m2": 26.1, "asymmetry": 0.4, "isotope": "17O", "quadrupole_coupling_size_MHz": 16.1, "highest_NQR_line_MHz": 4.7}, "N1": {"Vzz_1e21_V_per_m2": 5.71, "asymmetry": 0.47, "isotope": "14N", "quadrupole_coupling_size_MHz": 2.82, "highest_NQR_line_MHz": 2.45}, "N2": {"Vzz_1e21_V_per_m2": -3.18, "asymmetry": 0.33, "isotope": "14N", "quadrupole_coupling_size_MHz": 1.57, "highest_NQR_line_MHz": 1.31}, "N3": {"Vzz_1e21_V_per_m2": -3.06, "asymmetry": 0.32, "isotope": "14N", "quadrupole_coupling_size_MHz": 1.51, "highest_NQR_line_MHz": 1.25}, "H1": {"Vzz_1e21_V_per_m2": 2.83, "asymmetry": 0.09, "isotope": "2H", "quadrupole_coupling_size_MHz": 0.195, "highest_NQR_line_MHz": 0.151}, "H2": {"Vzz_1e21_V_per_m2": 2.84, "asymmetry": 0.06, "isotope": "2H", "quadrupole_coupling_size_MHz": 0.196, "highest_NQR_line_MHz": 0.15}, "H3": {"Vzz_1e21_V_per_m2": 2.75, "asymmetry": 0.09, "isotope": "2H", "quadrupole_coupling_size_MHz": 0.19, "highest_NQR_line_MHz": 0.147}, "H4": {"Vzz_1e21_V_per_m2": 2.79, "asymmetry": 0.03, "isotope": "2H", "quadrupole_coupling_size_MHz": 0.193, "highest_NQR_line_MHz": 0.146}, "H5": {"Vzz_1e21_V_per_m2": 2.78, "asymmetry": 0.04, "isotope": "2H", "quadrupole_coupling_size_MHz": 0.192, "highest_NQR_line_MHz": 0.146}, "H6": {"Vzz_1e21_V_per_m2": 2.8, "asymmetry": 0.07, "isotope": "2H", "quadrupole_coupling_size_MHz": 0.194, "highest_NQR_line_MHz": 0.149}, "H7": {"Vzz_1e21_V_per_m2": 2.79, "asymmetry": 0.04, "isotope": "2H", "quadrupole_coupling_size_MHz": 0.193, "highest_NQR_line_MHz": 0.147}, "S1": {"Vzz_1e21_V_per_m2": 21.0, "asymmetry": 0.2, "isotope": "33S", "quadrupole_coupling_size_MHz": 35.3, "highest_NQR_line_MHz": 17.8}, "S2": {"Vzz_1e21_V_per_m2": 21.1, "asymmetry": 0.24, "isotope": "33S", "quadrupole_coupling_size_MHz": 35.4, "highest_NQR_line_MHz": 17.9}}}, "ground_state": {"method": "r²SCAN+rVV10", "program": "dft", "energy_above_hull_meV_per_atom": 324, "magnetic_order": "antiferromagnetic"}, "notes_on_the_results": {"notes": ["By Löwdin's projections, Co's d orbitals hold 7.29 electrons, and dxy + dx²−y² − (dxz + dyz)/2 − dz² is +0.31, with z along the axis of Vzz. These counts move charge from anions to cations, so they compare only between sites with like neighbours, and to about 0.03 electron. A positive imbalance makes Vzz more positive, but uneven p orbitals, which aren't counted, often outweigh it.", "The remaining notes are on the crystal's structure and ground state.", "The crystal's relaxation moved far from the starting structure.", "Its volume ends 7% smaller and its cell's c ends 7% longer than in the measured structure from which it began. The calculation leaves out thermal and zero-point expansion."]}, "run_times": {"this_property": ["r²SCAN+rVV10 single point with electric field gradients (88 atoms, 40 k-points, spin-polarised): 2.9 min on 16 vCPUs (AMD EPYC).", "r²SCAN+rVV10 single point (88 atoms, 40 k-points, spin-polarised): 4.0 min on 16 vCPUs (AMD EPYC).", "Together these used 1.8 vCPU-hours."]}}